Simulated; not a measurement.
{"formula": "K3VS4", "space_group": "Pnma", "property": "spin–orbit splittings at the band edges", "method": {"name": "r²SCAN with spin–orbit coupling", "program": "dft", "known_error": "In our tests on 11 semiconductors with no atom heavier than tellurium, r²SCAN's split-off energies were typically 5% under the measured ones (in Carrier and Wei, arXiv:cond-mat/0403409), while its gaps are usually too narrow, and its spin splittings have had only one test against measurement (Sakano et al., arXiv:1205.3005)."}, "notes": ["The bands, and so the gap, were made self-consistent with spin–orbit coupling, with no atom moved.", "The crystal has an inversion, which with time reversal keeps every level twofold, so no band's spins are split.", "The remaining notes are on the crystal's structure and ground state.", "The gap in r²SCAN+rVV10 is typically 20 to 30% too narrow, by our tests."], "structure": {"cell": {"a": 9.075, "b": 10.456, "c": 9.077}, "sites": [["K", "4c", 0.1398, 0.25, 0.0886], ["K", "8d", 0.0507, 0.5437, 0.2924], ["V", "4c", 0.2163, 0.25, 0.5165], ["S", "4c", -0.0024, 0.25, 0.4232], ["S", "4c", 0.199, 0.25, 0.752], ["S", "8d", 0.1692, 0.5805, 0.9494]], "relaxed_in": "r²SCAN+rVV10", "starting_structure": "a measured one from the Crystallography Open Database"}, "values": {"r²SCAN_gap_without_the_coupling_eV": 1.85, "r²SCAN_gap_with_the_coupling_eV": 1.85, "valence_top_at": "Γ", "conduction_bottom_at": "Γ", "valence_spin_splitting_meV": 0, "valence_spin_splitting_coefficient_α_eV_Å": 0, "conduction_spin_splitting_meV": 0, "conduction_spin_splitting_coefficient_α_eV_Å": 0}, "ground_state": {"method": "r²SCAN+rVV10", "program": "dft", "energy_above_hull_meV_per_atom": 0, "magnetic_order": "none"}, "notes_on_the_results": {"notes": ["Without the coupling, neither edge is a threefold level that lies clear of the other bands, so no split-off energy is given."]}, "run_times": {"this_property": ["r²SCAN single point (32 atoms, 3×3×3 k-mesh): 25 s on 4 vCPUs (AMD EPYC).", "r²SCAN single point (32 atoms, 54 k-points): 22 s on 16 vCPUs (AMD EPYC).", "r²SCAN single point with band energies, 2 runs (32 atoms, 3×3×3 k-mesh): 14 s (bands at 4 k-points) and 29 s (bands at 47 k-points) on 16 vCPUs (AMD EPYC).", "r²SCAN+SOC single point with band energies (32 atoms, 3×3×3 k-mesh, with a search for the band edges over many further k-points): 41 s on 16 vCPUs (AMD EPYC).", "Together these used 30 vCPU-minutes."]}}